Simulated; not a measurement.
{"formula": "Ag2WO4", "space_group": "Pnnm", "property": "the optical frequencies, with the atoms that move in each", "method": {"name": "lattice dynamics at Γ, starting from the crystal as relaxed in PBEsol", "program": "our DFT code", "run_in": "PBEsol", "as_run": ["Our DFT code calculated the vibrations at Γ by perturbation theory in PBEsol, for the relaxed crystal."], "in_general": "The harmonic frequencies at the zone centre of the primitive cell are calculated in the ground state's own method and magnetic order, for a metal or an insulator. They leave out the longitudinal shift, anharmonicity and the rest of the zone, so they can't show that a crystal is stable. Against 15 or more crystals' measurements, r²SCAN's and HSE06's highest frequency was typically 2 or 3% off, more if soft. Our DFT code gives the force constants, or VASP the forces on displaced atoms, from which our own scripts take them. The scripts impose the crystal's symmetry and the acoustic sum rule, and find the modes."}, "notes": ["Our DFT code calculated the vibrations at Γ by perturbation theory in PBEsol, for the relaxed crystal."], "values": {"lowest_optical_vibration_at_Γ_in_cm⁻¹": 25, "highest_vibration_at_Γ_without_the_longitudinal_shift_in_cm⁻¹": 864}, "structure": {"cell": {"a": 6.183, "b": 9.964, "c": 11.953}, "sites": [["Ag", "2a", 0, 0, 0], ["Ag", "2c", 0, 0.5, 0], ["Ag", "4e", 0, 0, 0.2669], ["Ag", "8h", 0.0175, 0.2473, 0.1365], ["W", "4f", 0, 0.5, 0.3552], ["W", "4g", 0.4795, 0.7208, 0], ["O", "4g", 0.3059, 0.3996, 0], ["O", "4g", 0.3386, 0.9172, 0], ["O", "8h", 0.1597, 0.6594, 0.3884], ["O", "8h", 0.1882, 0.4248, 0.2605], ["O", "8h", 0.1927, 0.1733, 0.3847]], "relaxed_in": "PBEsol", "starting_structure": "a calculated one from the Materials Project"}, "notes_on_the_results": {"notes": ["Optical vibrations at Γ in cm⁻¹, each with the element that has the largest share of its kinetic energy: 25 (45% W), 27 (68% Ag), 29 (65% Ag), 34 (42% Ag), 36 (92% Ag), 37 (90% Ag), 41 (98% Ag), 42 (96% Ag), 43 (98% Ag), 44 (47% Ag), 45 (94% Ag), 47 (77% Ag), 49 (59% Ag), 49 (61% W), 50 (82% Ag), 55 (56% Ag), 55 (79% Ag), 57 (81% Ag), 58 (71% Ag), 58 (91% Ag), 58 (67% Ag), 58 (44% Ag), 58 (48% W), 62 (97% Ag), 62 (81% Ag), 64 (83% Ag), 65 (46% W), 68 (46% W), 71 (49% Ag), 71 (76% Ag), 73 (76% Ag), 73 (96% Ag), 75 (94% Ag), 80 (39% W), 81 (79% Ag), 85 (90% Ag), 87 (98% Ag), 88 (92% Ag), 88 (97% Ag), 89 (94% Ag), 89 (96% Ag), 90 (85% Ag), 91 (91% Ag), 92 (76% Ag), 94 (70% Ag), 99 (73% Ag), 102 (71% Ag), 105 (50% Ag), 105 (55% Ag), 106 (66% Ag), 106 (61% Ag), 115 (79% W), 117 (76% W), 123 (54% W), 124 (79% Ag), 124 (80% Ag), 130 (50% W), 132 (68% O), 147 (81% O), 151 (61% Ag), 153 (63% Ag), 161 (45% W), 164 (45% Ag), 165 (59% O), 165 (58% O), 170 (93% O), 172 (90% O), 177 (58% W), 178 (80% W), 179 (81% W), 180 (65% W), 183 (37% Ag), 190 (35% Ag), 192 (79% O), 194 (82% O), 200 (65% W), 204 (58% W), 213 (82% O), 218 (89% O), 219 (81% O), 221 (84% O), 223 (83% O), 233 (87% O), 238 (98% O), 239 (74% O), 244 (76% O), 247 (68% O), 250 (71% O), 256 (90% O), 258 (94% O), 267 (98% O), 279 (98% O), 279 (84% O), 282 (93% O), 283 (87% O), 289 (94% O), 295 (98% O), 320 (86% O), 322 (88% O), 326 (93% O), 328 (91% O), 329 (91% O), 333 (95% O), 336 (91% O), 338 (94% O), 348 (91% O), 348 (92% O), 351 (99% O), 354 (91% O), 359 (93% O), 360 (86% O), 362 (91% O), 365 (99% O), 366 (97% O), 376 (92% O), 381 (87% O), 381 (94% O), 382 (93% O), 391 (78% O), 392 (84% O), 402 (93% O), 402 (84% O), 402 (86% O), 425 (97% O), 425 (98% O), 432 (94% O), 438 (96% O), 468 (99% O), 471 (99% O), 472 (99% O), 473 (99% O), 497 (99% O), 499 (99% O), 528 (96% O), 530 (95% O), 538 (97% O), 552 (96% O), 576 (94% O), 579 (94% O), 616 (96% O), 623 (94% O), 644 (95% O), 644 (96% O), 656 (96% O), 677 (95% O), 727 (92% O), 730 (92% O), 733 (91% O), 753 (91% O), 763 (91% O), 766 (92% O), 767 (91% O), 776 (91% O), 785 (92% O), 792 (92% O), 796 (91% O), 798 (91% O), 843 (98% O), 845 (98% O), 847 (98% O), 854 (97% O), 860 (97% O), 863 (98% O), 864 (97% O), 864 (97% O). In a polar crystal these are the transverse frequencies.", "Each element's frequency in cm⁻¹, if one of its atoms moved in every primitive cell, all in step, with the other atoms held, as a root mean square over sites and directions: Ag 114, W 250 and O 487. The root mean square of all the frequencies at Γ, with the three acoustic ones as zero, is 385 cm⁻¹."]}, "run_times": {"this_calculation": ["Our DFT code, PBEsol DFPT Γ-point phonons with their ground state (56 atoms, 36 k-points): 13 min on 16 vCPUs (AMD EPYC)."]}}